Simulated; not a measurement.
{"formula": "C14H12BrN5O2", "space_group": "P-1", "property": "electric field gradients and quadrupole couplings", "method": {"name": "r²SCAN+rVV10", "program": "dft", "known_error": "In our tests on 74 crystals, 83 quadrupole couplings of various elements lay typically 10% from the measured ones, and within 25% four times in five, though small ones can be far off."}, "notes": ["The gradients are for atoms at rest. Vzz is the tensor's principal value of largest size. A coupling is the size of eQVzz/h, for the isotope's tabulated quadrupole moment Q (Stone, IAEA, INDC(NDS)-0833, 2021). A site's number counts its element's sites in the structure's order.", "Our tests had no ²H, and no ¹⁴N in a molecule. Where water or a CH₃, NH₃ or NH₄ group turns, a measured coupling is an average, and can be far smaller.", "The remaining notes are on the crystal's structure and ground state.", "In a crystal of molecules, the gap in r²SCAN+rVV10 was typically 35 to 45% narrower than by G₀W₀ in our tests."], "caution": "Some of these results are doubtful; see the notes after them.", "values": {"sites": {"C1": {"Vzz_1e21_V_per_m2": 2.66, "asymmetry": 0.97}, "C2": {"Vzz_1e21_V_per_m2": 3.11, "asymmetry": 0.28}, "C3": {"Vzz_1e21_V_per_m2": -3.34, "asymmetry": 0.88}, "C4": {"Vzz_1e21_V_per_m2": 1.51, "asymmetry": 0.42}, "C5": {"Vzz_1e21_V_per_m2": 1.64, "asymmetry": 0.6}, "C6": {"Vzz_1e21_V_per_m2": 2.16, "asymmetry": 0.44}, "C7": {"Vzz_1e21_V_per_m2": -3.63, "asymmetry": 0.12}, "C8": {"Vzz_1e21_V_per_m2": -3.56, "asymmetry": 0.06}, "C9": {"Vzz_1e21_V_per_m2": 2.76, "asymmetry": 0.85}, "C10": {"Vzz_1e21_V_per_m2": 3.55, "asymmetry": 0.53}, "C11": {"Vzz_1e21_V_per_m2": -3.9, "asymmetry": 0.8}, "C12": {"Vzz_1e21_V_per_m2": 4.23, "asymmetry": 0.16}, "C13": {"Vzz_1e21_V_per_m2": 3.27, "asymmetry": 0.18}, "C14": {"Vzz_1e21_V_per_m2": 3.75, "asymmetry": 0.38}, "H1": {"Vzz_1e21_V_per_m2": 2.88, "asymmetry": 0.11, "isotope": "2H", "quadrupole_coupling_size_MHz": 0.199, "highest_NQR_line_MHz": 0.155}, "H2": {"Vzz_1e21_V_per_m2": 2.76, "asymmetry": 0.07, "isotope": "2H", "quadrupole_coupling_size_MHz": 0.191, "highest_NQR_line_MHz": 0.146}, "H3": {"Vzz_1e21_V_per_m2": 2.69, "asymmetry": 0.07, "isotope": "2H", "quadrupole_coupling_size_MHz": 0.186, "highest_NQR_line_MHz": 0.143}, "H4": {"Vzz_1e21_V_per_m2": 2.63, "asymmetry": 0.08, "isotope": "2H", "quadrupole_coupling_size_MHz": 0.182, "highest_NQR_line_MHz": 0.14}, "H5": {"Vzz_1e21_V_per_m2": 2.75, "asymmetry": 0.06, "isotope": "2H", "quadrupole_coupling_size_MHz": 0.19, "highest_NQR_line_MHz": 0.145}, "H6": {"Vzz_1e21_V_per_m2": 2.74, "asymmetry": 0.04, "isotope": "2H", "quadrupole_coupling_size_MHz": 0.189, "highest_NQR_line_MHz": 0.144}, "H7": {"Vzz_1e21_V_per_m2": 2.71, "asymmetry": 0.04, "isotope": "2H", "quadrupole_coupling_size_MHz": 0.187, "highest_NQR_line_MHz": 0.142}, "H8": {"Vzz_1e21_V_per_m2": 2.65, "asymmetry": 0.03, "isotope": "2H", "quadrupole_coupling_size_MHz": 0.183, "highest_NQR_line_MHz": 0.139}, "H9": {"Vzz_1e21_V_per_m2": 2.76, "asymmetry": 0.05, "isotope": "2H", "quadrupole_coupling_size_MHz": 0.191, "highest_NQR_line_MHz": 0.145}, "H10": {"Vzz_1e21_V_per_m2": 2.91, "asymmetry": 0.06, "isotope": "2H", "quadrupole_coupling_size_MHz": 0.201, "highest_NQR_line_MHz": 0.154}, "H11": {"Vzz_1e21_V_per_m2": 2.6, "asymmetry": 0.07, "isotope": "2H", "quadrupole_coupling_size_MHz": 0.18, "highest_NQR_line_MHz": 0.138}, "H12": {"Vzz_1e21_V_per_m2": 2.68, "asymmetry": 0.02, "isotope": "2H", "quadrupole_coupling_size_MHz": 0.185, "highest_NQR_line_MHz": 0.14}, "O1": {"Vzz_1e21_V_per_m2": -14.6, "asymmetry": 0.26, "isotope": "17O", "quadrupole_coupling_size_MHz": 9.06, "highest_NQR_line_MHz": 2.68}, "O2": {"Vzz_1e21_V_per_m2": -13.9, "asymmetry": 0.51, "isotope": "17O", "quadrupole_coupling_size_MHz": 8.58, "highest_NQR_line_MHz": 2.46}, "N1": {"Vzz_1e21_V_per_m2": 1.69, "asymmetry": 0.22, "isotope": "14N", "quadrupole_coupling_size_MHz": 0.834, "highest_NQR_line_MHz": 0.671}, "N2": {"Vzz_1e21_V_per_m2": -6.89, "asymmetry": 0.08, "isotope": "14N", "quadrupole_coupling_size_MHz": 3.41, "highest_NQR_line_MHz": 2.62}, "N3": {"Vzz_1e21_V_per_m2": -7.29, "asymmetry": 0.44, "isotope": "14N", "quadrupole_coupling_size_MHz": 3.6, "highest_NQR_line_MHz": 3.1}, "N4": {"Vzz_1e21_V_per_m2": -7.58, "asymmetry": 0.38, "isotope": "14N", "quadrupole_coupling_size_MHz": 3.74, "highest_NQR_line_MHz": 3.17}, "N5": {"Vzz_1e21_V_per_m2": 2.14, "asymmetry": 0.1, "isotope": "14N", "quadrupole_coupling_size_MHz": 1.06, "highest_NQR_line_MHz": 0.822}, "Br": {"Vzz_1e21_V_per_m2": 5.33, "asymmetry": 0.91, "Vzz_axis": "towards a neighbouring H", "isotope": "79Br", "quadrupole_coupling_size_MHz": 39.8, "highest_NQR_line_MHz": 22.5}}}, "structure": {"cell": {"a": 7.315, "b": 8.801, "c": 11.059, "alpha": 77.93, "beta": 87.82, "gamma": 81.77}, "sites": [["C", "2i", 0.0259, 0.3115, 0.3847], ["C", "2i", 0.0321, 0.806, 0.3952], ["C", "2i", 0.0388, 0.013, 0.2058], ["C", "2i", 0.0723, 0.7859, 0.5201], ["C", "2i", 0.1075, 0.2693, 0.6389], ["C", "2i", 0.1345, 0.9047, 0.2997], ["C", "2i", 0.1489, 0.2658, 0.7624], ["C", "2i", 0.2048, 0.8641, 0.5616], ["C", "2i", 0.2144, 0.363, 0.5488], ["C", "2i", 0.2697, 0.4785, 0.3314], ["C", "2i", 0.3157, 0.0871, 0.1126], ["C", "2i", 0.3274, 0.893, 0.2995], ["C", "2i", 0.4174, 0.9848, 0.2054], ["C", "2i", 0.4079, 0.3827, 0.2605], ["H", "2i", 0.0546, 0.1789, 0.0497], ["H", "2i", 0.11, 0.9626, 0.8002], ["H", "2i", 0.1711, 0.5557, 0.267], ["H", "2i", 0.3423, 0.5458, 0.3813], ["H", "2i", 0.3414, 0.352, 0.1844], ["H", "2i", 0.3506, 0.5863, 0.8422], ["H", "2i", 0.3763, 0.1612, 0.0357], ["H", "2i", 0.3797, 0.4859, 0.7256], ["H", "2i", 0.4071, 0.8101, 0.3714], ["H", "2i", 0.4341, 0.0218, 0.7972], ["H", "2i", 0.474, 0.2763, 0.3206], ["H", "2i", 0.4962, 0.5751, 0.143], ["O", "2i", 0.0081, 0.6645, 0.7261], ["O", "2i", 0.3405, 0.4288, 0.5775], ["N", "2i", 0.1312, 0.099, 0.1169], ["N", "2i", 0.1681, 0.3794, 0.4254], ["N", "2i", 0.1872, 0.2676, 0.8629], ["N", "2i", 0.3123, 0.9294, 0.5968], ["N", "2i", 0.4452, 0.5223, 0.7936], ["Br", "2i", 0.2837, 0.7337, 1]], "relaxed_in": "r²SCAN+rVV10", "starting_structure": "a measured one from the Crystallography Open Database"}, "ground_state": {"method": "r²SCAN+rVV10", "program": "dft", "energy_above_hull_meV_per_atom": 229, "magnetic_order": "none"}, "notes_on_the_results": {"notes": ["By Löwdin's projections, Br's p orbital along the axis of Vzz holds 1.87 electrons, and the two across it 1.93 each on average. These counts move charge from anions to cations, so they compare only between sites with like neighbours, and to about 0.03 electron. In our tests an imbalance of under 0.2 electron followed the gradient poorly.", "Where the asymmetry is near 1, Vzz's sign and axis say little."]}, "run_times": {"this_property": ["r²SCAN+rVV10 single point with electric field gradients (68 atoms, 60 k-points): 26 s on 16 vCPUs (AMD EPYC).", "r²SCAN+rVV10 single point (68 atoms, 60 k-points): 45 s on 16 vCPUs (AMD EPYC).", "Together these used 19 vCPU-minutes."]}}